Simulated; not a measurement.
{"formula": "VSbSe3", "space_group": "Pnma", "property": "a calculation that gave no result", "of": {"calculation": "magnetocrystalline anisotropy", "settings": {"functional": "r2SCAN", "self-consistent": false}}, "method": {"name": "magnetocrystalline anisotropy, for the crystal as relaxed in r²SCAN+rVV10", "program": "dft"}, "notes": ["The remaining notes are on the crystal's structure and ground state.", "Without a U, the gap in r²SCAN+rVV10 of a compound with moments on an open d shell can be several times too narrow.", "r²SCAN+rVV10 can choose the wrong magnetic order, or give one to a crystal that really has none."], "structure": {"cell": {"a": 8.82, "b": 3.808, "c": 14.152}, "sites": [["V", "4c", 0.1309, 0.25, 0.0388], ["Sb", "4c", 0.0265, 0.25, 0.6478], ["Se", "4c", 0.0163, 0.25, 0.8838], ["Se", "4c", 0.1773, 0.25, 0.4875], ["Se", "4c", 0.281, 0.25, 0.201]], "relaxed_in": "r²SCAN+rVV10", "starting_structure": "a calculated one from the Alexandria database"}, "ground_state": {"method": "r²SCAN+rVV10", "program": "dft", "energy_above_hull_meV_per_atom": 0, "magnetic_order": "ferromagnetic"}, "notes_on_the_results": {"notes": ["The anisotropy is not settled, since the spins' response to spin–orbit coupling comes out unstable. An unstable response may be the method's fault, or the calculated collinear order may be no minimum."]}, "run_times": {"this_calculation": ["r²SCAN single point with force-theorem magnetic anisotropy, stopped by an error, 3 runs (20 atoms, 32 k-points, spin-polarised): 99 s to 2.6 min each on 16 vCPUs (AMD EPYC), summing to 6.2 min."]}}